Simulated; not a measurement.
{"material": "P2₁/c MoO₂(10-1) on Pnnm CuSe₂(010)", "family": "joints between two conductors", "design": {"substrate": "CuSe2", "film": "MoO2", "fit": 1}, "method": "One abrupt interface between two stoichiometric slabs in vacuum, at 0 K, with the film strained to the substrate. Indices are on the axes of each space group's standard setting. Each crystal was relaxed beforehand in r²SCAN+rVV10 in VASP. The learned potential PET-MAD ranked its faces and endings, and with D3 chose the arrangement, and but for magnetic metals and some other magnets set the film's thinning and inner displacements and each slab's far face, which DFT holds as they are. r²SCAN+rVV10 in our DFT code (PAW, 480 eV, dipole correction) relaxed up to 6 Å on each side of the interface, and the same atoms of each slab alone, for up to three pairs of endings. The values are those of the pair with the highest work of separation less the cost of its two cuts, which is the potential's less what the bare slabs gain in DFT.", "check_against_measurements": {"summary": "The works were compared with published values for 30 pairs. The 6 pairs of solid elements, whose values rest on estimated surface energies, were 0.27 J/m² off (root mean square), but the 24 of a metal on a carbide, nitride or boride, mostly measured as liquid drops and then raised by 28% (the median by which the solid metals' calculated surface energies exceed their liquids' measured surface tensions), were 1.3 J/m² too high on average, and their differences hardly beat predicting none (1.15 against 1.26 J/m²). The work functions of 41 faces, nearly all of elements, were 0.31 eV off, and 0.11 eV too low on average. Works between other compounds, and the distance, are unchecked. About a fifth of the library was added after this comparison: most of its magnets, ordered alloys and semimetals, every crystal of over 24 atoms, and those with Pr, Nd or a noble gas.", "properties": {"work of separation": {"bar": "missed, with an error in a change of 1.18 J/m², against a bar of 0.45 and 1.44 for predicting no change", "least_change_taken_as_resolved": "1.45 J/m²"}, "contact potential": {"bar": "missed, with an error in a change of 0.41 eV, against a bar of 0.30 and 0.82 for predicting no change", "least_change_taken_as_resolved": "0.45 eV"}}}, "warnings": ["MoO₂ is taken to have no magnetic order, and so has no spin here, whether or not r²SCAN would give it a moment.", "Nothing tests how far the two crystals would react in time, or whether this interface could be grown. Other faces, endings or oxygen contents can give very different values."], "substrate": {"formula": "CuSe2", "space_group": "Pnnm", "lattice_lengths_A": [5.006, 6.195, 3.737], "face": "(010)", "cells_in_the_ending": 1, "outer_planes_before_relaxing": "Se, Cu at 0.7 Å, Se at 1.4 Å", "on_the_relaxed_bare_face": "each element's outermost atom lies at a depth of 0.0 Å for Se and 0.9 Å for Cu", "bare_work_function_eV": 5.21}, "film": {"formula": "MoO2", "space_group": "P2_1/c", "lattice_lengths_A": [5.534, 4.865, 5.636], "face": "(10-1)", "cells_in_the_ending": 1, "outer_planes_before_relaxing": "O₂, Mo₂ at 1.1 Å, O₂ at 2.2 Å, O₂ at 2.5 Å (the cut goes through a plane of O₃, and leaves it partly filled, with O₂)", "on_the_relaxed_bare_face": "each element's outermost atom lies at a depth of 0.0 Å for O and 1.3 Å for Mo", "note": "The lattice lengths are the unstrained crystal's, and the bare levels the strained film's.", "bare_work_function_eV": 6.09}, "fit": "2 cells of MoO₂(10-1) on 3 of CuSe₂(010), with [010] along [100], in 56.1 Å² and 96 atoms; the film is strained by +2.9% and +0.7% in the plane and −2.5% along its normal", "values": {"work_of_separation_J_per_m2": 0.89, "shortest_distance_across_A": 1.98, "contact_potential_eV": 0.88}, "standard_errors": {}, "definitions": {"work_of_separation_J_per_m2": "The energy to part the interface into two relaxed slabs, with the film still strained.", "shortest_distance_across_A": "The shortest distance between an atom of the substrate and one of the film.", "contact_potential_eV": "The film's work function less the substrate's, on the bare faces that join."}, "search": ["the learned potential PET-MAD, with D3's dispersion, relaxed 32 placings, and has a work of separation of 0.69 J/m² for this one", "CuSe₂ ends, before relaxing and in one cell of its face, in Se, Cu at 0.7 Å, Se at 1.4 Å", "MoO₂ ends, before relaxing and in one cell of its face, in O₂, Mo₂ at 1.1 Å, O₂ at 2.2 Å, O₂ at 2.5 Å (the cut goes through a plane of O₃, and leaves it partly filled, with O₂)"], "other_endings": [], "bonding": "shortest distance across 1.98 Å (O–Cu, the film's atom first); contacts within 1.17 times their covalent radii and 0.7 Å of both atoms' shortest: O–Cu 5.3 per nm² at 1.98–2.17 Å, Mo–Se 7.1 per nm² at 2.70–3.15 Å", "structure": {"cell_A": [[0.0, 5.006, 0.0], [-11.211, 0.0, 0.0], [0.0, 0.0, 38.4]], "symbols": "Se Cu Se Se Cu Se Se Cu Se Se Cu Se Se Cu Se Se Cu Se Se Cu Se Se Cu Se Se Cu Se Se Cu Se Se Cu Se Se Cu Se O O Mo Mo O O O O Mo Mo O O O O Mo Mo O O O O Mo Mo O O O O Mo Mo O O O O Mo Mo O O O O Mo Mo O O O O Mo Mo O O O O Mo Mo O O O O Mo Mo O O", "substrate_atoms": 36, "positions_from_the_learned_potential_A": [[-7.48, 3.91, 7.38], [-5.61, 2.55, 8.29], [-7.48, 0.89, 8.66], [-5.61, 3.47, 10.57], [-7.48, 0.02, 11.21], [-5.61, 1.56, 11.94], [-7.47, 4.04, 13.54], [-5.59, 2.47, 14.28], [-7.47, 0.88, 14.95], [-5.63, 3.38, 16.56], [-7.43, 5.0, 17.22], [-5.74, 1.64, 18.11], [-3.75, 3.91, 7.38], [-1.88, 2.55, 8.29], [-3.74, 0.89, 8.66], [-1.87, 3.47, 10.57], [-3.74, 0.02, 11.21], [-1.87, 1.56, 11.94], [-3.7, 4.1, 13.63], [-1.87, 2.53, 14.46], [-3.73, 0.94, 15.07], [-1.89, 3.56, 16.78], [-3.89, 4.98, 17.45], [-1.95, 1.78, 18.31], [-0.01, 3.91, 7.38], [-9.35, 2.55, 8.29], [-0.01, 0.89, 8.66], [-9.35, 3.47, 10.57], [-0.01, 0.02, 11.21], [-9.35, 1.56, 11.94], [-0.04, 4.07, 13.65], [-9.37, 2.45, 14.27], [-0.01, 0.9, 15.11], [-9.23, 3.33, 16.54], [-11.02, 4.82, 17.4], [-9.19, 1.59, 18.09], [-2.08, 3.2, 31.02], [-4.78, 2.71, 30.74], [-0.71, 3.22, 29.7], [-3.32, 3.17, 29.56], [-4.82, 4.31, 28.82], [-1.97, 4.36, 28.66], [-0.63, 1.79, 28.5], [-3.33, 1.73, 28.37], [-4.94, 0.73, 27.36], [-1.82, 0.78, 27.24], [-3.41, 4.8, 26.37], [-0.52, 4.67, 26.22], [-4.78, 2.2, 26.13], [-1.91, 2.29, 25.97], [-3.5, 3.29, 25.05], [-5.98, 3.21, 24.89], [-1.96, 4.22, 24.05], [-4.72, 4.34, 23.87], [-3.39, 1.84, 23.74], [-0.43, 1.71, 23.6], [-2.07, 0.72, 22.76], [-4.57, 0.78, 22.54], [-0.54, 4.72, 21.78], [-3.25, 4.59, 21.66], [-1.87, 2.14, 21.43], [-4.64, 2.16, 21.11], [-0.62, 3.4, 20.45], [-3.07, 3.28, 20.28], [-4.53, 4.08, 19.31], [-1.84, 4.53, 19.46], [-7.68, 3.2, 31.02], [-10.38, 2.71, 30.74], [-6.32, 3.22, 29.7], [-8.93, 3.17, 29.56], [-10.42, 4.31, 28.82], [-7.58, 4.36, 28.66], [-6.23, 1.79, 28.5], [-8.93, 1.73, 28.37], [-10.54, 0.73, 27.36], [-7.43, 0.78, 27.24], [-9.02, 4.8, 26.37], [-6.12, 4.67, 26.22], [-10.39, 2.2, 26.13], [-7.51, 2.29, 25.97], [-9.11, 3.29, 25.05], [-0.37, 3.21, 24.89], [-7.57, 4.22, 24.0], [-10.28, 4.33, 23.86], [-8.93, 1.83, 23.7], [-6.08, 1.73, 23.55], [-7.65, 0.68, 22.65], [-10.12, 0.77, 22.55], [-6.13, 4.68, 21.59], [-8.87, 4.61, 21.46], [-7.49, 2.08, 21.21], [-10.28, 2.18, 21.13], [-6.2, 3.28, 20.25], [-8.72, 3.21, 20.14], [-10.46, 4.03, 19.28], [-7.43, 4.24, 19.07]], "relaxed_positions_A": [[-7.48, 3.91, 7.38], [-5.61, 2.55, 8.29], [-7.48, 0.89, 8.66], [-5.61, 3.47, 10.57], [-7.48, 0.02, 11.21], [-5.61, 1.56, 11.94], [-7.48, 4.04, 13.55], [-5.6, 2.47, 14.27], [-7.48, 0.86, 14.97], [-5.62, 3.39, 16.56], [-7.47, 4.94, 17.22], [-5.75, 1.63, 18.09], [-3.75, 3.91, 7.38], [-1.88, 2.55, 8.29], [-3.74, 0.89, 8.66], [-1.87, 3.47, 10.57], [-3.74, 0.02, 11.21], [-1.87, 1.56, 11.94], [-3.72, 4.09, 13.62], [-1.88, 2.5, 14.38], [-3.74, 0.92, 15.06], [-1.94, 3.51, 16.74], [-3.87, 4.99, 17.47], [-2.02, 1.7, 18.25], [-0.01, 3.91, 7.38], [-9.35, 2.55, 8.29], [-0.01, 0.89, 8.66], [-9.35, 3.47, 10.57], [-0.01, 0.02, 11.21], [-9.35, 1.56, 11.94], [-0.04, 4.06, 13.66], [-9.37, 2.44, 14.27], [-0.02, 0.87, 15.12], [-9.3, 3.34, 16.56], [-11.09, 4.81, 17.43], [-9.2, 1.57, 18.09], [-2.07, 3.2, 31.04], [-4.77, 2.71, 30.76], [-0.71, 3.22, 29.72], [-3.31, 3.17, 29.58], [-4.81, 4.31, 28.84], [-1.96, 4.36, 28.68], [-0.62, 1.79, 28.52], [-3.32, 1.73, 28.39], [-4.93, 0.73, 27.38], [-1.81, 0.78, 27.26], [-3.4, 4.8, 26.39], [-0.51, 4.67, 26.24], [-4.77, 2.2, 26.15], [-1.9, 2.29, 25.99], [-3.5, 3.29, 25.07], [-5.97, 3.21, 24.91], [-1.96, 4.21, 24.05], [-4.7, 4.34, 23.89], [-3.37, 1.83, 23.75], [-0.43, 1.71, 23.62], [-2.07, 0.71, 22.76], [-4.55, 0.77, 22.55], [-0.51, 4.74, 21.78], [-3.24, 4.6, 21.63], [-1.85, 2.14, 21.42], [-4.61, 2.16, 21.11], [-0.59, 3.41, 20.48], [-3.05, 3.25, 20.27], [-4.54, 4.09, 19.33], [-1.79, 4.48, 19.42], [-7.68, 3.2, 31.04], [-10.38, 2.71, 30.76], [-6.31, 3.22, 29.72], [-8.92, 3.17, 29.58], [-10.42, 4.31, 28.84], [-7.57, 4.36, 28.68], [-6.23, 1.79, 28.52], [-8.93, 1.73, 28.39], [-10.54, 0.73, 27.38], [-7.42, 0.78, 27.26], [-9.01, 4.8, 26.39], [-6.12, 4.67, 26.24], [-10.38, 2.2, 26.15], [-7.5, 2.29, 25.99], [-9.1, 3.29, 25.07], [-0.36, 3.21, 24.91], [-7.56, 4.21, 24.02], [-10.27, 4.33, 23.88], [-8.92, 1.82, 23.74], [-6.06, 1.72, 23.58], [-7.63, 0.69, 22.67], [-10.1, 0.78, 22.57], [-6.12, 4.7, 21.64], [-8.86, 4.62, 21.49], [-7.47, 2.1, 21.3], [-10.22, 2.19, 21.15], [-6.18, 3.29, 20.26], [-8.68, 3.21, 20.18], [-10.43, 4.01, 19.3], [-7.41, 4.26, 19.09]], "largest_force_eV_per_A": 0.072}, "run_times": ["structure search with the learned potential PET-MAD and D3 (96 atoms): 336 s on 16 vCPUs (AMD EPYC).", "r²SCAN+rVV10 relaxation of a slab in our DFT code, 3 runs (36 to 96 atoms): 44 to 234 s each on 16 vCPUs (AMD EPYC).", "r²SCAN+rVV10 single point of a slab in our DFT code, 3 runs (36 to 96 atoms): 39 to 207 s each on 16 vCPUs (AMD EPYC, Intel Xeon)."]}